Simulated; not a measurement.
{"formula": "Dy3Cu3Sb4", "space_group": "I-43d", "property": "Mössbauer parameters", "of": {"nucleus": "121Sb"}, "method": {"name": "r²SCAN", "program": "our DFT code", "known_error": "In our tests its isomer shifts missed 16 measured ones by 0.5 mm/s on average, and its quadrupole couplings missed 83 measured ones of various elements, three of them Sb's, by 10% in the median."}, "notes": ["The parameters are for atoms at rest. Velocities are for the γ ray of 37.13 keV. The coupling is eQVzz, for the ground level's tabulated quadrupole moment Q of −543 mb (Stone, IAEA, INDC(NDS)-0833, 2021).", "The isomer shift is against InSb, from the density at the nucleus by a straight line that is fitted to the measured shifts of 16 sites. In our tests that line put InSb itself at +0.47 mm/s, and not at zero. How well it ranks similar crystals hasn't been tested. Any hyperfine field from the 4f moments of Dy is left out.", "Spin–orbit coupling is left out, which can move the gradients at and beside Sb. In our tests it moved some heavy elements' by next to nothing, and Bi's in Bi₂Se₃ by over half.", "The remaining notes are on the crystal's structure and ground state.", "Dy is calculated as trivalent, with its 4f electrons held in the core, so their moment and levels are left out. Its PAW file is pslibrary's, regenerated with an added f projector that was set by agreement with VASP.", "With spin–orbit coupling a gap in r²SCAN is usually too narrow, so it needn't be nearer the real one than the gap without.", "The ground state's values with spin–orbit coupling are our DFT code's without it, plus the changes that VASP finds in r²SCAN, since our DFT code can't add it with our PAW files that hold 4f electrons in the core."], "caution": "The crystal's structure or ground state is in some doubt; see the notes after the results.", "structure": {"cell": {"a": 9.536}, "sites": [["Dy", "12a", 0.375, 0, 0.25], ["Cu", "12b", 0.875, 0, 0.25], ["Sb", "16c", 0.0787, 0.0787, 0.0787]], "relaxed_in": "r²SCAN", "starting_structure": "a calculated one from the Materials Project"}, "values": {"sites": {"Sb": {"isomer_shift_mm_per_s": 1.24, "quadrupole_coupling_mm_per_s": 7.34, "Vzz_1e21_V_per_m2": -16.7, "asymmetry": 0, "Vzz_axis": "along ⟨111⟩"}}}, "ground_state": {"method": "r²SCAN", "program": "our DFT code", "energy_above_hull_meV_per_atom": 0, "magnetic_order_without_4f_moments": "none"}, "notes_on_the_results": {"notes": ["By Löwdin's projections, Sb's valence shell holds 1.58 s and 3.88 p electrons, of which the p orbital along the axis of Vzz holds 1.38 electrons, and the two across it 1.25 each on average. These counts move charge from anions to cations, so they compare only between sites with like neighbours, and to about 0.03 electron. In our tests an imbalance of under 0.2 electron followed the gradient poorly. In a few test crystals an s electron was worth about −19 mm/s of shift, and a p electron +1.", "The remaining notes are on the crystal's structure and ground state.", "The ground state's band edges weren't searched for again with spin–orbit coupling, so its gap with that may be too wide.", "Without spin–orbit coupling, a narrow gap in r²SCAN of a compound of Sb, Te, Hg or Tl can be too wide as well as too narrow."]}, "run_times": {"this_property": ["Our DFT code, r²SCAN single point with electric field gradients (20 atoms, 5×5×5 k-mesh): 34 s on 4 vCPUs (AMD EPYC).", "Our DFT code, r²SCAN single point (20 atoms, 5×5×5 k-mesh): 58 s on 4 vCPUs (AMD EPYC).", "Together these used 6.1 vCPU-minutes."]}}